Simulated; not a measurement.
{"formula": "CaPd3Sn", "space_group": "Cmcm", "property": "optical response and colour of a metal", "method": {"name": "r²SCAN", "program": "dft", "known_error": "In our tests on 21 metals, its reflectance near 633 nm missed the measured one by 4 percentage points in the median, but by 19 to 28 in copper, TiN and AuAl₂, and in an earlier test by 38 in VN."}, "notes": ["The spectrum is that of independent particles, without local fields or spin–orbit coupling. The free electrons' damping isn't calculated, but taken as 0.1 eV. The transitions between bands are smeared by 0.1 eV, and their lifetimes, which would smooth peaks and dips, are left out.", "A reflectance is a flat surface's at normal incidence, and the colour is that of its mirror reflection in daylight. They and ε are means over polarisations. The film is free-standing and has that mean ε, and the sunlight is AM1.5G. The sphere is far smaller than the wavelength, and a value for a range is a mean over photon energy.", "The lowest plasmon is taken as the first energy at which ε₁ rises through zero with an ε₂ under 2, or under 5 if that zero is sharp. The strongest peak of energy loss can lie far higher. Over 8 eV ε₁ often grazes zero, so the plasmon can be many eV wide, and another zero could have counted. Its energy hasn't been tested against measurement."], "values": {"unscreened_plasma_energy_of_free_electrons_eV": 4.01, "least_unscreened_plasma_energy_over_polarisations_eV": 3.36, "polarisation_of_plasmon_and_onset": "along c", "lowest_plasmon_eV": 10.27, "interband_onset_eV": null, "reflectance_percent": {"450 nm": 49, "550 nm": 57, "633 nm": 60, "650 nm": 60}, "permittivity_at_633_nm": {"ε1": -6.3, "ε2": 14}, "interband_ε2": {"0.5 eV": 85, "0.75 eV": 45, "1 eV": 32, "1.25 eV": 30, "1.5 eV": 20, "2 eV": 14, "3 eV": 8.7, "5 eV": 5.6}, "plasmonic_quality_−ε1/ε2_at_633_nm": 0.44, "colour_CIELAB": {"L*": 80, "a*": 2, "b*": 8, "C*": 8}, "sunlight_absorbed_by_an_opaque_piece_percent": 38, "daylight_through_a_10_nm_film_percent": 34, "width_of_hyperbolic_range_eV": 0.0, "absorption_of_a_small_sphere_in_water_um2_per_um3": {"400 to 700 nm": 24, "700 to 1350 nm": 5.4}, "mean_interband_ε2_from_800_to_2500_nm": 38}, "structure": {"cell": {"a": 5.789, "b": 13.031, "c": 5.162}, "sites": [["Ca", "4c", 0, 0.4129, 0.25], ["Pd", "4a", 0, 0, 0], ["Pd", "8g", 0.238, 0.1572, 0.25], ["Sn", "4c", 0, 0.8174, 0.25]], "relaxed_in": "r²SCAN", "starting_structure": "a calculated one from the Alexandria database"}, "ground_state": {"method": "r²SCAN", "program": "dft", "energy_above_hull_meV_per_atom": 96, "magnetic_order": "none"}, "notes_on_the_results": {"notes": ["The free electrons' plasma energy is 4.01 eV (3.4 along a, 3.9 along b and 4.7 along c). The plasmon is given for light polarised along c, where the crystal conducts best. That polarisation's ε₁ first rises through zero at 7.94 eV, but with an ε₂ of 2.6 that is too damped to count as a plasmon. With such a loss a zero counts only if its width is under a fifth of its energy, and this one's width is 4.61 eV. The lowest zero that is sharp, or has little loss, is the plasmon at 10.27 eV.", "For light polarised along c, the ε₂ of the transitions between bands is already over 1 at 0.3 eV, the lowest energy that is looked at, so no onset is given. A clear window, in which it stays under 1 just above the plasmon, is looked for only where the plasmon lies under 5 eV.", "At 633 nm, by axis, ε is −2.1 + 18i along a, −10 + 13i along b and −6.3 + 12i along c. Depending on the polarisation, it reflects 54% along a, 67% along b and 59% along c, a contrast of 12 points by the unrounded values.", "The absorption of a small sphere of it in water has no strong, clear peak between 0.5 and 5 eV, but rises to 75 μm² per μm³ by 5 eV. The sphere's plasmon needs ε₁ near −3.5 and a small ε₂.", "From 6.79 eV to 7.97 eV, ε₁ is negative for one polarisation and positive for another, and that is the widest of several such stretches. But to count as hyperbolic it has to be larger in size than ε₂ in both, and no such range is 0.05 eV wide. Within that stretch it comes nearest at 7.49 eV, where ε is 0.40 + 2.8i along a, −0.33 + 2.5i along b and −0.32 + 2.7i along c."]}, "run_times": {"this_property": ["r²SCAN single point with independent-particle optics (10 atoms, 336 k-points, 168-point k-mesh for the optics, 177 bands, k·p interpolation between the k-points): 2.8 min on 4 vCPUs (Intel Xeon)."]}}